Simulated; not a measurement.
{"formula": "Rb2PtBr6", "space_group": "Fm-3m", "property": "spin–orbit splittings at the band edges", "method": {"name": "r²SCAN with spin–orbit coupling", "program": "dft", "known_error": "In our tests on 11 semiconductors with no atom heavier than tellurium, r²SCAN's split-off energies were typically 5% under the measured ones (in Carrier and Wei, arXiv:cond-mat/0403409), while its gaps are usually too narrow, and its spin splittings have had only one test against measurement (Sakano et al., arXiv:1205.3005)."}, "notes": ["The bands, and so the gap, were made self-consistent with spin–orbit coupling, with no atom moved.", "The crystal has an inversion, which with time reversal keeps every level twofold, so no band's spins are split.", "The remaining notes are on the crystal's structure and ground state.", "In our tests on compounds of Rh, Ir, Pd, Pt or Au with oxygen or a halogen, the gap in r²SCAN+rVV10 was typically 30 to 50% narrower than HSE06's, which may itself be too wide."], "caution": "Some of these results are doubtful; see the notes after them.", "values": {"r²SCAN_gap_without_the_coupling_eV": 1.32, "r²SCAN_gap_with_the_coupling_eV": 1.28, "valence_top_at": "Γ", "conduction_bottom_at": "X", "valence_spin_splitting_meV": 0, "valence_spin_splitting_coefficient_α_eV_Å": 0, "conduction_spin_splitting_meV": 0, "conduction_spin_splitting_coefficient_α_eV_Å": 0}, "structure": {"cell": {"a": 10.348}, "sites": [["Rb", "8c", 0.25, 0.25, 0.25], ["Pt", "4a", 0, 0, 0], ["Br", "24e", 0.2399, 0, 0]], "relaxed_in": "r²SCAN+rVV10", "starting_structure": "a calculated one, made by putting other elements into a structure from the Materials Project or the Crystallography Open Database and relaxing it with the learned potential PET-OMat"}, "ground_state": {"method": "r²SCAN+rVV10", "program": "dft", "energy_above_hull_meV_per_atom": 0, "magnetic_order": "none"}, "notes_on_the_results": {"notes": ["Without the coupling, the valence edge at Γ is a threefold level. With it, the second pair of levels there lies under 1 meV lower than the first, and the third 286 meV lower. The closest fit to one threefold level has a split-off energy of 286 meV. That doesn't count as a value, since without the coupling another level lies 420 meV lower, and the coupling here may be strong enough to mingle the two.", "Without the coupling, the conduction edge isn't a threefold level that lies clear of the other bands, so it gets no split-off energy."]}, "run_times": {"this_property": ["r²SCAN single point, 2 runs (9 atoms): 6 s (5×5×5 k-mesh) and 10 s (4×4×4 k-mesh) on 4 vCPUs (Intel Xeon).", "r²SCAN single point with band energies, 2 runs (9 atoms, 4×4×4 k-mesh): 8 s (bands at 5 k-points) and 15 s (bands at 21 k-points) on 4 vCPUs (Intel Xeon).", "r²SCAN+SOC single point with band energies (9 atoms, 4×4×4 k-mesh, with a search for the band edges over many further k-points): 10 s on 16 vCPUs (Intel Xeon).", "Together these used 5.3 vCPU-minutes."]}}